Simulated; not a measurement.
{"formula": "Ca2PdPtSn4", "space_group": "Amm2", "property": "Mössbauer parameters", "of": {"nucleus": "119Sn"}, "method": {"name": "r²SCAN", "program": "dft", "known_error": "In our tests its isomer shifts missed 27 measured ones by 0.12 mm/s on average, and its splittings were typically a quarter off, and too large for tin(II)."}, "notes": ["The parameters are for atoms at rest. Velocities are for the γ ray of 23.87 keV. The splitting has the sign of eQVzz, for the excited level's tabulated quadrupole moment Q of −132 mb (Stone, IAEA, INDC(NDS)-0833, 2021). A site's number counts its element's sites in the structure's order.", "The isomer shift is against CaSnO₃ or SnO₂, from the density at the nucleus by a straight line that is fitted to the measured shifts of 27 sites. How well it ranks similar crystals hasn't been tested.", "Spin–orbit coupling is left out, which can move the gradients at and beside Pt and Sn. In our tests it moved some heavy elements' by next to nothing, and Bi's in Bi₂Se₃ by over half."], "values": {"sites": {"Sn1": {"isomer_shift_mm_per_s": 2.08, "quadrupole_splitting_mm_per_s": -1.09, "Vzz_1e21_V_per_m2": 12.1, "asymmetry": 0.74, "Vzz_axis": "along c"}, "Sn2": {"isomer_shift_mm_per_s": 2.06, "quadrupole_splitting_mm_per_s": -1.12, "Vzz_1e21_V_per_m2": 13.2, "asymmetry": 0.32, "Vzz_axis": "along c"}}, "mean_isomer_shift_mm_per_s": 2.07}, "structure": {"cell": {"a": 7.504, "b": 4.409, "c": 11.216}, "sites": [["Ca", "2a", 0, 0, 0], ["Ca", "2b", 0.5, 0, 0.1389], ["Pd", "2a", 0, 0, 0.2728], ["Pt", "2b", 0.5, 0, 0.866], ["Sn", "4c", 0.2052, 0, 0.7106], ["Sn", "4c", 0.2944, 0, 0.4258]], "relaxed_in": "r²SCAN", "starting_structure": "a calculated one from the Open Quantum Materials Database"}, "ground_state": {"method": "r²SCAN", "program": "dft", "energy_above_hull_meV_per_atom": 5, "magnetic_order": "none"}, "notes_on_the_results": {"notes": ["By Löwdin's projections, Sn1's valence shell holds 1.46 s and 2.82 p electrons, of which the p orbital along the axis of Vzz holds 0.84 electrons, and the two across it 0.99 each on average; Sn2's valence shell holds 1.47 s and 2.80 p electrons, of which the p orbital along the axis of Vzz holds 0.82 electrons, and the two across it 0.99 each on average. These counts move charge from anions to cations, so they compare only between sites with like neighbours, and to about 0.03 electron. In our tests an imbalance of under 0.2 electron followed the gradient poorly. In a few test crystals an s electron was worth about +3.6 mm/s of shift, and a p electron −0.4."]}, "run_times": {"this_property": ["r²SCAN single point with electric field gradients, 2 runs (8 atoms): 23 s (960 k-points) and 32 s (2,160 k-points) on 16 vCPUs (AMD EPYC).", "r²SCAN single point (8 atoms, 540 k-points): 58 s on 4 vCPUs (AMD EPYC).", "Together these used 19 vCPU-minutes."]}}